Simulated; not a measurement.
{"formula": "NiCoS4", "space_group": "P2_1/c", "property": "relaxed structure and formation energy", "method": {"name": "r²SCAN", "program": "dft", "known_error": "On magnetic metals in our tests, it missed measured formation enthalpies by 0.08 eV per atom and volumes by 2% on average. Its competing phases and elements may have used one too. Put on one zero, their energies agreed within 0.13 meV per atom in nine of ten, but about one magnetic run in fifty ended in another state."}, "notes": ["A learned potential took the relaxation's first steps, and DFT finished it. No distortion of lower symmetry was looked for, except any that an order of spins or orbitals brings, so the crystal may be unstable against one.", "The hull is built from a list of measured and predicted phases of these elements, in the same method. Most of those were relaxed by a learned potential and then loosely by DFT, which in a few left the potential's cell as it was.", "In our tests the cohesive energies of 22 transition metals missed by 0.4 eV per atom on average, and a compound carries its elements' errors in proportion.", "The states at the Fermi level are averaged over about 0.1 eV.", "A label such as S1 counts that element's sites, in the structure's order.", "The relaxed crystal is itself among the listed phases, one from the Materials Project.", "Without a U, r²SCAN can turn an insulating sulfide or selenide with moments into a metal, as r²SCAN did GaV₄S₈ in our tests, though most such metals had no gap in HSE06 either.", "r²SCAN can give a metal moments that are too large, or that the real one lacks, and can choose the wrong order."], "structure": {"cell": {"a": 5.561, "b": 5.623, "c": 5.642, "beta": 90.38}, "sites": [["Ni", "2a", 0, 0, 0], ["Co", "2d", 0.5, 0, 0.5], ["S", "4e", 0.1148, 0.103, 0.3972], ["S", "4e", 0.3987, 0.6109, 0.3907]], "relaxed_in": "r²SCAN", "before_relaxation": {"source": "a calculated one from the Materials Project", "space_group": "P2_1/c", "cell": {"a": 5.585, "b": 5.567, "c": 5.559, "beta": 90.36}, "sites": [["Ni", "2a", 0, 0, 0], ["Co", "2d", 0.5, 0, 0.5], ["S", "4e", 0.1139, 0.1063, 0.3938], ["S", "4e", 0.3944, 0.6146, 0.3853]]}}, "values": {"formation_energy_eV_per_atom": -0.437, "energy_above_hull_meV_per_atom": 7, "cohesive_energy_eV_per_atom": 3.97, "band_gap_eV": 0.0, "states_at_fermi_level_per_eV_per_atom": 0.16, "unenhanced_sommerfeld_coefficient_mJ_per_K2_per_mol_of_atoms": 0.38, "density_g_per_cm3": 4.63, "volume_Å3_per_atom": 14.7, "magnetic_order": "ferrimagnetic", "kind_of_order_is_decided_in_this_method": true, "net_moment_μB_per_formula_unit": 1.0, "dimensions_of_bonding": 3, "is_polar": false, "nearest_neighbours_Å": {"S–S": 2.08, "Co–S": 2.29, "Ni–S": 2.39}, "neighbours": {"Ni": "6 S (4 at 2.39 and 2 at 2.40 Å) [NiS₆ octahedron, angles 86 to 94°]", "Co": "6 S (2 at 2.29, 2 at 2.34 and 2 at 2.36 Å) [CoS₆ octahedron, angles 86 to 94°]", "S1": "1 S at 2.08 Å, 1 Co at 2.29 Å and 2 Ni at 2.39 and 2.40 Å", "S2": "1 S at 2.08 Å, 2 Co at 2.34 and 2.36 Å and 1 Ni at 2.39 Å"}, "shortest_distances_of_other_pairs_Å": {"Ni–Co": 3.95, "Ni–Ni": 3.98, "Co–Co": 3.98}, "lowest_mixture_of_other_formulas": [{"formula": "CoS2", "space_group": "Pa-3", "share_of_atoms": 0.5, "formation_energy_eV_per_atom": -0.46, "structure_is_from": "the Materials Project"}, {"formula": "NiS2", "space_group": "Pa-3", "share_of_atoms": 0.5, "formation_energy_eV_per_atom": -0.429, "structure_is_from": "the Materials Project"}], "energy_above_that_mixture_meV_per_atom": 7}, "notes_on_the_results": {"notes": ["Through its 6 S, Ni shares corners with 4 Ni (Ni–S–Ni 112°) and 8 Co. Through its 6 S, Co shares corners with 8 Ni and 4 Co (Co–S–Co 116°).", "The formation energy is relative to ferromagnetic fcc Ni, ferromagnetic fcc Co (lower in r²SCAN than its usual form) and orthorhombic S₈.", "Learned potentials relaxed some other structures of this formula and put them higher, and DFT didn't calculate them. The nearest is in space group P2/m, and is estimated to lie about 100 meV per atom higher.", "Its electrons could fill whole bands, but these overlap the next by at least 1.27 eV."]}, "run_times": {"relaxation_and_ground_state": ["The learned potential PET-OMat, first guess at the structure, which DFT may not use (12 atoms): 10 s on 4 vCPUs (AMD EPYC).", "r²SCAN single point, 2 runs (12 atoms): 15 s (54 k-points, spin-polarised) and 17 s (250 k-points, light settings) on 4 vCPUs (AMD EPYC).", "r²SCAN single point, 31 runs (spin-polarised): from 11 s (12 atoms, 250 k-points, light settings) to 42 s (24 atoms, 128 k-points, light settings) on 16 vCPUs (AMD EPYC), summing to 13 min.", "r²SCAN relaxation, 6 runs (12 atoms, spin-polarised): from 23 s (250 k-points, 7 steps) to 58 s (490 k-points, 5 steps) on 16 vCPUs, summing to 3.5 min.", "r²SCAN single point with band energies, 2 runs (12 atoms, 490 k-points, spin-polarised): 36 s (bands at 36 k-points) and 54 s (bands at 580 k-points) on 16 vCPUs (AMD EPYC).", "Together these used 4.8 vCPU-hours."]}}